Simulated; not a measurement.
{"formula": "SiAs4Se8", "space_group": "F-43m", "property": "vacancy", "of": {"defect": "Se vacancy", "site": ["Se", "16e", 0.6193, 0.6193, 0.6193], "charge": 0}, "method": {"name": "r²SCAN+rVV10 supercell, relaxed in a fixed cell", "program": "dft", "known_error": "In 25 pure metals the vacancy's energy was 0.3 eV from the measured one on average and up to 1.1 eV off, and five vacancies other than O's in compounds with a gap were 0.2 to 1.1 eV too low; no alloy or metallic compound was checked, and of magnetic compounds only two oxides, whose O vacancies were 0.3 and 0.9 eV too high."}, "notes": ["It is in a supercell of 65 atoms that repeats every 10.9 Å.", "In the compound the chemical potential of Se is at most its element's, and wherever it is lower, the vacancy costs less by as much.", "Only the neutral defect was calculated, though in a crystal with a gap a charged one may cost less.", "An element's sites are numbered in the order in which the structure lists them."], "caution": "The crystal's structure or ground state is in some doubt; see the notes after the results.", "values": {"formation_energy_with_its_atom_put_in_its_element_eV": 1.23, "the_same_with_no_atom_moved_eV": 2.04, "element_as": "trigonal Se (space group P3_121)", "change_of_net_moment_muB": 0.0}, "structure": {"cell": {"a": 10.911}, "sites": [["Si", "4a", 0, 0, 0], ["As", "16e", 0.3853, 0.3853, 0.3853], ["Se", "16e", 0.1207, 0.1207, 0.1207], ["Se", "16e", 0.6193, 0.6193, 0.6193]], "relaxed_in": "r²SCAN+rVV10", "starting_structure": "a calculated one from the Open Quantum Materials Database"}, "ground_state": {"method": "r²SCAN+rVV10", "program": "dft", "energy_above_hull_meV_per_atom": 49, "magnetic_order": "none"}, "notes_on_the_results": {"notes": ["Of the sites that DFT relaxed, the cheapest is Se2.", "Relaxing moves the nearest atoms: 3 As by between 0.30 Å inwards and 0.37 Å outwards. The distances that shorten by 0.4 Å or more, to under 3.6 Å, are 1 As–Se from 2.89 to 2.46 Å and 1 As–As from 3.54 to 2.66 Å.", "The crystal's gap in r²SCAN+rVV10 is 0.70 eV, and the vacancy leaves no level deep in it, and no free electrons or holes. Its filled levels lie in the valence band or near it, so any electrons that it frees lie that low, which doesn't rule out a deep donor.", "A learned potential (PET-OMat) gave DFT its first guesses. It also pushed the atoms around this vacancy to look for other minima, and the lowest that it reached in that way led DFT to a higher form. From the undistorted crystal, DFT reached the same energy. Also relaxed: Se2 from a pushed guess, 0.03 eV higher (its largest move is As's 0.47 Å and its shortest new contact is As–Se at 2.48 Å); Se1 from its first guess, 0.55 eV higher (its largest move is Si's 0.64 Å); Se1 from a pushed guess, 0.73 eV higher (its largest move is Si's 2.02 Å, its shortest new contact is As–Se at 2.46 Å and its highest filled level lies about 0.2 eV above the valence band).", "The remaining notes are on the crystal's structure and ground state.", "At its size, the gap in r²SCAN+rVV10 is typically 20 to 40% too narrow, by our tests, and can be under half the real one."]}, "run_times": {"this_property": ["The learned potential PET-OMat, relaxations of a supercell with a vacancy (64 atoms, 2 defect positions): 1.8 min on 16 vCPUs (AMD EPYC).", "r²SCAN+rVV10 relaxation in a fixed cell, 2 runs (3×3×3 k-mesh): 9 s (65 atoms, 6 steps) and 10 s (64 atoms, 8 steps) on one H100 GPU.", "r²SCAN+rVV10 relaxation in a fixed cell, 5 runs (64 atoms, 3×3×3 k-mesh): from 2.6 min (8 steps) to 6.6 min (18 steps) on 16 vCPUs, summing to 22 min.", "r²SCAN+rVV10 single point, 2 runs (64 atoms): 7 s (45 k-points) and 9 s (3×3×3 k-mesh, spin-polarised) on one H100 GPU.", "r²SCAN+rVV10 single point, 14 runs (64 atoms): from 78 s (3×3×3 k-mesh) to 12 min (3×3×3 k-mesh, spin-polarised) on 16 vCPUs, summing to 48 min.", "r²SCAN+rVV10 single point, 2 runs (13 atoms): 34 s (135 k-points) and 38 s (225 k-points) on 4 vCPUs (Intel Xeon 6975P-C).", "Together these used 19 vCPU-hours and 35 s of an H100.", "Its runs, timed or not, include those on the perfect crystal, but not any shared ones behind its element's energy."]}}